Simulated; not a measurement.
{"formula": "Sr2FeGaO5", "space_group": "Cmc2_1", "property": "effective masses", "method": {"name": "r²SCAN+U without spin–orbit coupling or phonons, as the bare bands' conductivity masses, averaged over each edge's carriers at 300 K", "program": "The DFT code and BoltzTraP2 26.3.1"}, "notes": ["A carrier's mass is the harmonic mean over directions.", "The distance to the next band is the least at one k-point, among the states within 0.1 eV of the edge.", "The masses are averaged over magnetic domains.", "The moments are held in their order, which a real crystal may have lost at 300 K. Another order, even of nearly the same energy, can halve or double a heavy mass.", "Values are capped at 50 mₑ. A heavier mass is only rough, and the interpolation's noise can make it far too light.", "These masses can depend strongly on the U, and with the same U two codes differed by a quarter in one of our tests. Real carriers in such a crystal may hop as small polarons, which are left out.", "The remaining notes are on the crystal's structure and ground state.", "In our tests on oxides, the gap in r²SCAN with a U missed measured ones by 0.5 eV on average, and was about as often too wide as too narrow.", "r²SCAN+U can choose the wrong magnetic order, or give one to a crystal that really has none."], "caution": "Some of these results are doubtful; see the notes after them.", "values": {"electron_mass_mₑ": 5.5, "electron_masses_by_direction_mₑ": {"along a": 2.6, "along c": 6.9, "along b": "over 50"}, "electron_density_of_states_mass_mₑ": 5.7, "effective_density_of_conduction_states_at_300_K_per_cm3": 3.4e+20, "distance_to_the_next_conduction_band_of_its_spin_eV": 0.0, "hole_mass_mₑ": 4.8, "hole_masses_by_direction_mₑ": {"along a": 2.3, "along c": 7.3, "along b": 21}, "hole_density_of_states_mass_mₑ": 6.5, "effective_density_of_valence_states_at_300_K_per_cm3": 4.2e+20, "distance_to_the_next_valence_band_of_its_spin_eV": 0.0}, "structure": {"cell": {"a": 3.233, "b": 14.272, "c": 10.26}, "sites": [["Sr", "4a", 0, 0.1103, 0], ["Sr", "4a", 0, 0.1336, 0.3745], ["Fe", "4a", 0, 0.2206, 0.6579], ["Ga", "4a", 0, 0.4431, 0.2305], ["O", "4a", 0, 0.0518, 0.6397], ["O", "4a", 0, 0.2866, 0.0359], ["O", "4a", 0, 0.3159, 0.29], ["O", "4a", 0, 0.3504, 0.6803], ["O", "4a", 0, 0.4995, 0.8883]], "relaxed_in": "r²SCAN+U (U = 2.5 eV on Fe)", "starting_structure": "a calculated one from the Alexandria database"}, "ground_state": {"method": "r²SCAN+U", "program": "dft", "energy_above_hull_meV_per_atom": 74, "magnetic_order": "antiferromagnetic"}, "notes_on_the_results": {"notes": ["Electrons: 2.57 mₑ along a, 6.89 along c and 63 along b, with a harmonic mean of 5.46. Their density-of-states mass, with all bands and valleys, is 5.72 mₑ. At the edge's own wavevector, the next band of its spin lies 0.13 eV higher. Among the states within 0.1 eV of the edge, that vertical distance falls to zero.", "The magnetic cell is twice as large as the crystal's primitive cell. That folds the bands, so the next band can be the same one, brought from another wavevector."], "on_the_method": {"known_error": "We have no test on magnets or on bands as narrow as its electrons' and holes', whose masses depend strongly on the functional and the U, and whose real carriers often hop as small polarons."}}, "run_times": {"this_property": ["r²SCAN+U single point with band energies, 5 runs (36 atoms, 96 k-points, spin-polarised): from 92 s (bands at 42 k-points) to 6.6 min (bands at 320 k-points) on 16 vCPUs (AMD EPYC), summing to 23 min.", "BoltzTraP2, band interpolation and Boltzmann transport (36 atoms, 22 bands, 439 irreducible k-points): 7 s on 4 vCPUs (AMD EPYC).", "Together these used 6.0 vCPU-hours."]}}